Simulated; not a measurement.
{"formula": "SrCO3", "space_group": "Pnma", "property": "formation and cohesive energy", "units": {"formation energy": "eV per atom", "cohesive energy": "eV per atom"}, "notes": ["The measured volume is a single paper's, mostly at room temperature, and other papers' can differ from it by 1 or 2%.", "These energies are for 0 K, without zero-point motion, and without spin–orbit coupling unless their method names it.", "The starting structure is a measured one from the Crystallography Open Database, with 20 atoms in the primitive cell.", "A method without structure_from relaxed the crystal itself. Its time sums all of its runs on this crystal, with any search of magnetic orders. A method with structure_from starts from that ground state, whose runs its time leaves out, and so does one with relaxed_again_from, which then relaxes the crystal by its own method. Runs on elements and free atoms, which many crystals share, are mostly left out too. Machines differ, so like runs' times can differ severalfold. K-points are counted before symmetry."], "calculated": {"learned potentials": [{"method": "MACE-MPA-0 (a learned potential that was trained on PBE), at its own relaxed structure and not DFT's", "program": "UPET 0.3.1; MACE 0.3.16; ASE 3.30", "values": {"formation energy": -2.226}, "vCPU_hours": 0.64, "longest_run": "The learned potentials MACE-MPA-0, PET-MAD, PET-OMat and PET-OMATPES, relaxation in each (20 atoms): 95 s on 4 vCPUs (Intel Xeon)", "time_is_shared_with": ["PET-MAD", "PET-OMATPES", "PET-OMat"]}, {"method": "PET-MAD (a learned potential that was trained on r²SCAN), at its own relaxed structure and not DFT's", "program": "UPET 0.3.1; MACE 0.3.16; ASE 3.30", "values": {"formation energy": -2.472}, "vCPU_hours": 0.64, "longest_run": "The learned potentials MACE-MPA-0, PET-MAD, PET-OMat and PET-OMATPES, relaxation in each (20 atoms): 95 s on 4 vCPUs (Intel Xeon)", "time_is_shared_with": ["PET-OMATPES", "PET-OMat", "MACE-MPA-0"]}, {"method": "PET-OMat (a learned potential that was trained on PBE), at its own relaxed structure and not DFT's", "program": "UPET 0.3.1; MACE 0.3.16; ASE 3.30", "values": {"formation energy": -2.281}, "vCPU_hours": 0.64, "longest_run": "The learned potentials MACE-MPA-0, PET-MAD, PET-OMat and PET-OMATPES, relaxation in each (20 atoms): 95 s on 4 vCPUs (Intel Xeon)", "time_is_shared_with": ["PET-MAD", "PET-OMATPES", "MACE-MPA-0"]}, {"method": "PET-OMATPES (a learned potential that was trained on r²SCAN), at its own relaxed structure and not DFT's", "program": "UPET 0.3.1; MACE 0.3.16; ASE 3.30", "values": {"formation energy": -2.42}, "vCPU_hours": 0.64, "longest_run": "The learned potentials MACE-MPA-0, PET-MAD, PET-OMat and PET-OMATPES, relaxation in each (20 atoms): 95 s on 4 vCPUs (Intel Xeon)", "time_is_shared_with": ["PET-MAD", "PET-OMat", "MACE-MPA-0"]}], "the local density approximation": [{"method": "LDA", "program": "our DFT code", "notes": ["Its PAW files were made for PBE, and in tests two programs' LDA formation energies typically differed by 0.01 eV per atom, and by 0.02 in oxides."], "values": {"formation energy": -2.6}, "volume_above_measured_percent": -5.9, "vCPU_hours": 0.082, "longest_run": "Our DFT code, LDA relaxation (20 atoms, 36 k-points, 9 steps): 21 s on 4 vCPUs (AMD EPYC)"}], "GGAs": [{"method": "BLYP", "program": "our DFT code", "values": {"formation energy": -2.33}, "volume_above_measured_percent": 8.4, "vCPU_hours": 0.18, "longest_run": "Our DFT code, BLYP relaxation (20 atoms, 36 k-points, 13 steps): 95 s on 4 vCPUs (Intel Xeon)"}, {"method": "PBE", "program": "VASP 6.6.1", "values": {"formation energy": -2.287}, "volume_above_measured_percent": 4.6}, {"method": "PBE", "program": "our DFT code", "values": {"formation energy": -2.288}, "volume_above_measured_percent": 4.6, "vCPU_hours": 0.071, "longest_run": "Our DFT code, PBE relaxation (20 atoms, 36 k-points, 8 steps): 21 s on 4 vCPUs (AMD EPYC)"}, {"method": "PBEsol", "program": "our DFT code", "values": {"formation energy": -2.369}, "volume_above_measured_percent": -0.9, "vCPU_hours": 0.079, "longest_run": "Our DFT code, PBEsol single point (20 atoms, 36 k-points, spin-polarised): 25 s on 4 vCPUs (Intel Xeon)"}, {"method": "PBEsol", "program": "VASP 6.6.1", "values": {"formation energy": -2.37}, "volume_above_measured_percent": -0.7}, {"method": "revPBE", "program": "our DFT code", "values": {"formation energy": -2.162}, "volume_above_measured_percent": 9.2, "vCPU_hours": 0.09, "longest_run": "Our DFT code, revPBE relaxation (20 atoms, 36 k-points, 10 steps): 26 s on 4 vCPUs (AMD EPYC)", "notes_on_the_results": {"notes": ["Its formation energy is from fcc Sr (space group Fm-3m, ferromagnetic in revPBE, unlike the real metal), graphite (space group P6_3/mmc) and O₂ molecules."]}}, {"method": "RPBE", "program": "our DFT code", "values": {"formation energy": -2.158}, "volume_above_measured_percent": 10.7, "vCPU_hours": 0.16, "longest_run": "Our DFT code, RPBE relaxation (20 atoms, 36 k-points, 10 steps): 75 s on 4 vCPUs (Intel Xeon)", "notes_on_the_results": {"notes": ["Its formation energy is from fcc Sr (space group Fm-3m, ferromagnetic in RPBE, unlike the real metal), graphite (space group P6_3/mmc) and O₂ molecules."]}}], "GGAs with dispersion forces": [{"method": "BEEF-vdW", "program": "VASP 6.6.1", "values": {"formation energy": -2.335}, "volume_above_measured_percent": 6.8}, {"method": "optB86b-vdW", "program": "VASP 6.6.1", "values": {"formation energy": -2.439}, "volume_above_measured_percent": 0.1}, {"method": "optB88-vdW", "program": "VASP 6.6.1", "values": {"formation energy": -2.486}, "volume_above_measured_percent": 0.8}, {"method": "PBE+D3", "program": "our DFT code", "values": {"formation energy": -2.357}, "volume_above_measured_percent": 1.5, "vCPU_hours": 0.082, "longest_run": "Our DFT code, PBE+D3 single point (20 atoms, 36 k-points, spin-polarised): 25 s on 4 vCPUs (Intel Xeon)"}, {"method": "rev-vdW-DF2", "program": "VASP 6.6.1", "values": {"formation energy": -2.422}, "volume_above_measured_percent": 0.5}, {"method": "revPBE+D3", "program": "our DFT code", "values": {"formation energy": -2.293}, "volume_above_measured_percent": 2.7, "vCPU_hours": 0.17, "longest_run": "Our DFT code, revPBE+D3 relaxation (20 atoms, 36 k-points, 7 steps): 58 s on 4 vCPUs (Intel Xeon)"}, {"method": "rVV10", "program": "VASP 6.6.1", "values": {"formation energy": -2.422}, "volume_above_measured_percent": 1.9}, {"method": "vdW-DF-cx", "program": "VASP 6.6.1", "values": {"formation energy": -2.398}, "volume_above_measured_percent": -0.4}, {"method": "vdW-DF2", "program": "VASP 6.6.1", "values": {"formation energy": -2.471}, "volume_above_measured_percent": 6.9}, {"method": "vdW-DF3-opt2", "program": "VASP 6.6.1", "values": {"formation energy": -2.453}, "volume_above_measured_percent": -0.4}, {"method": "BEEF-vdW, with its ensemble's spread", "program": "VASP 6.6.1", "relaxed_again_from": "r²SCAN", "uncertainty_of_the_calculation": {"formation energy": 0.18}, "values": {"formation energy": -2.335}}], "meta-GGAs": [{"method": "LAK", "program": "VASP 6.6.1", "values": {"formation energy": -2.479}, "volume_above_measured_percent": 1.9}, {"method": "MS2", "program": "VASP 6.6.1", "values": {"formation energy": -2.317}, "volume_above_measured_percent": 0.7}, {"method": "revTPSS", "program": "VASP 6.6.1", "notes": ["In our tests this functional took one or more elements, which it isn't run on, to energies that seem too low by over 0.1 eV per atom. A compound could do the same."], "values": {"formation energy": -2.29}, "volume_above_measured_percent": 1.8}, {"method": "r²SCAN", "program": "our DFT code", "values": {"formation energy": -2.464, "cohesive energy": 6.05}, "volume_above_measured_percent": 0.6, "vCPU_hours": 0.12, "longest_run": "Our DFT code, r²SCAN single point (20 atoms, 160 k-points): 28 s on 4 vCPUs (Intel Xeon)", "notes_on_the_results": {"notes": ["Its formation energy is from fcc Sr (space group Fm-3m, ferromagnetic in r²SCAN, unlike the real metal; the moments lower it by about 8 meV per atom), graphite (space group P6_3/mmc) and O₂ molecules."]}}, {"method": "r²SCAN", "program": "VASP 6.6.1", "values": {"formation energy": -2.463, "cohesive energy": 6.03}, "volume_above_measured_percent": 0.6, "notes_on_the_results": {"notes": ["Its formation energy is from fcc Sr (space group Fm-3m, ferromagnetic in r²SCAN, unlike the real metal; the moments lower it by about 8 meV per atom), graphite (space group P6_3/mmc) and O₂ molecules."]}}, {"method": "r²SCAN", "program": "ABINIT 10.8.3", "notes": ["With this program's PAW files, the formation energies of some oxides, nitrides and fluorides lay 0.04 to 0.07 eV per atom from another program's in tests."], "values": {"formation energy": -2.462}, "volume_above_measured_percent": 0.6, "notes_on_the_results": {"notes": ["Its formation energy is from fcc Sr (space group Fm-3m, ferromagnetic in r²SCAN, unlike the real metal; the moments lower it by about 8 meV per atom), graphite (space group P6_3/mmc) and O₂ molecules."]}}, {"method": "r²SCAN+D3", "program": "our DFT code", "values": {"formation energy": -2.498}, "volume_above_measured_percent": -0.8, "vCPU_hours": 0.23, "longest_run": "Our DFT code, r²SCAN+D3 relaxation (20 atoms, 36 k-points, 8 steps): 85 s on 4 vCPUs (Intel Xeon)", "notes_on_the_results": {"notes": ["Its formation energy is from fcc Sr (space group Fm-3m, ferromagnetic in r²SCAN+D3, unlike the real metal; the moments lower it by about 8 meV per atom), graphite (space group P6_3/mmc) and O₂ molecules."]}}, {"method": "r²SCAN+D4", "program": "our DFT code", "values": {"formation energy": -2.492}, "volume_above_measured_percent": -0.4, "vCPU_hours": 0.17, "longest_run": "Our DFT code, r²SCAN+D4 relaxation (20 atoms, 36 k-points, 8 steps): 85 s on 4 vCPUs (Intel Xeon)", "notes_on_the_results": {"notes": ["Its formation energy is from fcc Sr (space group Fm-3m, ferromagnetic in r²SCAN+D4, unlike the real metal; the moments lower it by about 8 meV per atom), graphite (space group P6_3/mmc) and O₂ molecules."]}}, {"method": "r²SCAN+rVV10", "program": "our DFT code", "values": {"formation energy": -2.512, "cohesive energy": 6.15}, "volume_above_measured_percent": -1.3, "vCPU_hours": 0.22, "longest_run": "Our DFT code, r²SCAN+rVV10 single point (20 atoms, 36 k-points, spin-polarised): 27 s on 4 vCPUs (AMD EPYC)", "notes_on_the_results": {"notes": ["Its formation energy is from fcc Sr (space group Fm-3m, ferromagnetic in r²SCAN+rVV10, unlike the real metal; the moments lower it by about 8 meV per atom), graphite (space group P6_3/mmc) and O₂ molecules."]}}, {"method": "SCAN", "program": "VASP 6.6.1", "values": {"formation energy": -2.486}, "volume_above_measured_percent": -1.2, "notes_on_the_results": {"notes": ["Its formation energy is from fcc Sr (space group Fm-3m, ferromagnetic in SCAN, unlike the real metal), graphite (space group P6_3/mmc) and O₂ molecules."]}}], "hybrid functionals": [{"method": "B3LYP", "program": "our DFT code", "values": {"formation energy": -2.442}, "volume_above_measured_percent": 5.1, "vCPU_hours": 0.29, "longest_run": "Our DFT code, B3LYP relaxation (20 atoms, 18 k-points, 7 steps): 30 s on 16 vCPUs (AMD EPYC)"}, {"method": "HSE06", "program": "our DFT code", "values": {"formation energy": -2.366}, "volume_above_measured_percent": 2.1, "vCPU_hours": 0.96, "longest_run": "Our DFT code, HSE06 relaxation (20 atoms, 18 k-points, 7 steps): 2.4 min on 16 vCPUs (AMD EPYC)", "notes_on_the_results": {"notes": ["Its formation energy is from fcc Sr (space group Fm-3m, ferromagnetic in the lowest state that our search found in HSE06, unlike the real metal; the moments lower it by about 5 meV per atom), graphite (space group P6_3/mmc) and O₂ molecules."]}}, {"method": "HSE06", "program": "VASP 6.6.1", "values": {"formation energy": -2.366}, "volume_above_measured_percent": 2.3}, {"method": "HSE06+D3", "program": "our DFT code", "values": {"formation energy": -2.444}, "volume_above_measured_percent": -1.4, "vCPU_hours": 0.89, "longest_run": "Our DFT code, HSE06+D3 relaxation (20 atoms, 18 k-points, 6 steps): 1.9 min on 16 vCPUs (AMD EPYC)", "notes_on_the_results": {"notes": ["Its formation energy is from fcc Sr (space group Fm-3m, ferromagnetic in the lowest state that our search found in HSE06+D3, unlike the real metal; the moments lower it by about 5 meV per atom), graphite (space group P6_3/mmc) and O₂ molecules."]}}, {"method": "HSEsol", "program": "our DFT code", "values": {"formation energy": -2.44}, "volume_above_measured_percent": -1.9, "vCPU_hours": 1.3, "longest_run": "Our DFT code, HSEsol relaxation (20 atoms, 18 k-points, 7 steps): 3.9 min on 16 vCPUs (AMD EPYC)", "notes_on_the_results": {"notes": ["Its formation energy is from fcc Sr (space group Fm-3m, ferromagnetic in the lowest state that our search found in HSEsol, unlike the real metal), graphite (space group P6_3/mmc) and O₂ molecules."]}}, {"method": "PBE0", "program": "our DFT code", "values": {"formation energy": -2.378}, "volume_above_measured_percent": 1.9, "vCPU_hours": 0.28, "longest_run": "Our DFT code, PBE0 relaxation (20 atoms, 18 k-points, 6 steps): 31 s on 16 vCPUs (AMD EPYC)"}, {"method": "r²SCAN0", "program": "our DFT code", "values": {"formation energy": -2.492}, "volume_above_measured_percent": -0.5, "vCPU_hours": 0.29, "longest_run": "Our DFT code, r²SCAN0 relaxation (20 atoms, 18 k-points, 6 steps): 27 s on 16 vCPUs (AMD EPYC)", "notes_on_the_results": {"notes": ["Its formation energy is from fcc Sr (space group Fm-3m, ferromagnetic in the lowest state that our search found in r²SCAN0, unlike the real metal), graphite (space group P6_3/mmc) and O₂ molecules."]}}, {"method": "r²SCANh", "program": "our DFT code", "values": {"formation energy": -2.475}, "volume_above_measured_percent": 0.1, "vCPU_hours": 0.24, "longest_run": "Our DFT code, r²SCANh relaxation (20 atoms, 18 k-points, 5 steps): 22 s on 16 vCPUs (AMD EPYC)", "notes_on_the_results": {"notes": ["Its formation energy is from fcc Sr (space group Fm-3m, ferromagnetic in the lowest state that our search found in r²SCANh, unlike the real metal; the moments lower it by about 15 meV per atom), graphite (space group P6_3/mmc) and O₂ molecules."]}}], "the RPA": [{"method": "RPA", "program": "VASP 6.6.1", "structure_from": "r²SCAN", "uncertainty_of_the_calculation": {"formation energy": 0.03, "cohesive energy": 0.05}, "notes": ["The RPA's orbitals, r²SCAN's and not PBEsol's, were chosen here partly because they matched measured energies and volumes slightly better, in tests that may have included this crystal."], "values": {"formation energy": -2.47, "cohesive energy": 5.67}}], "quantum Monte Carlo and coupled clusters": [{"method": "diffusion Monte Carlo", "program": "QMCPACK 4.4.0; Quantum ESPRESSO 7.5", "structure_from": "r²SCAN", "uncertainty_of_the_calculation": {"cohesive energy": 0.08}, "values": {"cohesive energy": 6.0}}]}, "without_a_value": [{"methods": ["AM05 in VASP"], "why": "It ran, and gave no value of this that we count. Its report says: Elemental C couldn't be calculated in AM05, so there is no formation energy."}, {"methods": ["r²SCAN-L in VASP"], "why": "Our set-up doesn't run it."}, {"methods": ["OFR2 in VASP"], "why": "Our set-up doesn't run it."}, {"methods": ["AFQMC on cohesion, on r²SCAN in our DFT code"], "why": "Our set-up doesn't run it: Its cell has over 96 electrons to be walked, which is too many for the memory that a run is given here, in the larger basis that a cohesive energy needs."}]}